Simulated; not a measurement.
{"formula": "Ba4As2O", "space_group": "Cmce", "property": "spin–orbit splittings at the band edges", "method": {"name": "r²SCAN with spin–orbit coupling", "program": "dft", "known_error": "In our tests on 11 semiconductors with no atom heavier than tellurium, r²SCAN's split-off energies were typically 5% under the measured ones (in Carrier and Wei, arXiv:cond-mat/0403409), while its gaps are usually too narrow, and its spin splittings have had only one test against measurement (Sakano et al., arXiv:1205.3005)."}, "notes": ["The bands, and so the gap, were made self-consistent with spin–orbit coupling, with no atom moved.", "The crystal has an inversion, which with time reversal keeps every level twofold, so no band's spins are split.", "Coordinates of k are in the reciprocal axes of the conventional cell."], "caution": "The crystal's structure or ground state is in some doubt; see the notes after the results.", "structure": {"cell": {"a": 7.223, "b": 17.069, "c": 7.389}, "sites": [["Ba", "8e", 0.25, 0.0121, 0.25], ["Ba", "8f", 0, 0.1748, 0.9598], ["As", "8f", 0, 0.1357, 0.5145], ["O", "4a", 0, 0, 0]], "relaxed_in": "r²SCAN+rVV10", "starting_structure": "a calculated one from the Alexandria database"}, "values": {"r²SCAN_gap_without_the_coupling_eV": 1.1, "r²SCAN_gap_with_the_coupling_eV": 1.04, "valence_top_at": "zone-boundary point k = (0, 1, 0)", "conduction_bottom_at": "zone-boundary point k = (0, 1, 0)", "valence_spin_splitting_meV": 0, "valence_spin_splitting_coefficient_α_eV_Å": 0, "conduction_spin_splitting_meV": 0, "conduction_spin_splitting_coefficient_α_eV_Å": 0}, "ground_state": {"method": "r²SCAN+rVV10", "program": "dft", "energy_above_hull_meV_per_atom": 0, "magnetic_order": "none"}, "notes_on_the_results": {"notes": ["Without the coupling, neither edge is a threefold level that lies clear of the other bands, so no split-off energy is given.", "The remaining notes are on the crystal's structure and ground state.", "At its size, the gap in r²SCAN+rVV10 is typically 20 to 40% too narrow, by our tests, and can be under half the real one."]}, "run_times": {"this_property": ["r²SCAN single point, 2 runs (14 atoms): 11 s (24 k-points) and 21 s (90 k-points) on 4 vCPUs (AMD EPYC).", "r²SCAN single point with band energies (14 atoms, 24 k-points, bands at 48 k-points): 10 s on 16 vCPUs (AMD EPYC).", "r²SCAN single point with band energies (14 atoms, 24 k-points, bands at 4 k-points): 13 s on 4 vCPUs (AMD EPYC).", "r²SCAN+SOC single point with band energies (14 atoms, 24 k-points, with a search for the band edges over many further k-points): 24 s on 16 vCPUs (AMD EPYC).", "Together these used 12 vCPU-minutes."]}}